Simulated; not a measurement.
{"property": "adsorption energy", "adsorbate": "SiH2I2", "adsorbate_name": "diiodosilane", "adsorbate_formula": "H2I2Si", "surface": "W(110), with half a layer of O in threefold hollows (2×1)", "series": ["Adsorption of the disubstituted silanes, SiH2X2, on W(110), with half a layer of O in threefold hollows (2×1), changing the group X", "Adsorption of SiH2I2 on metals with adsorbed O, changing the metal, with its usual cover of O"], "definition": "The energy of the slab with one adsorbate, less those of the relaxed clean slab and the free adsorbate, so that a negative one means binding. It has no zero-point, thermal or spin–orbit term.", "method": "Plane-wave PAW DFT, with a dipole correction and Gaussian smearing of 0.2 eV, extrapolated to none. r²SCAN+rVV10 relaxed the slabs at a cutoff of 570 eV with a Γ-centred 3×3 mesh. rev-vdW-DF2 and vdW-DF2 each relaxed the lowest structure and its references again, with no search of its own (so a looser form may be lower in it) and with the slab scaled to its own lattice, at 510 eV (570 for vdW-DF2). The free adsorbate is in a box, at Γ with 0.01 eV of smearing. The DFT code's cutoffs are the middle of a smooth edge, and its single points have its search for lower electronic states. The slab's runs have no spin.", "slab": "The slab was cut from the bulk crystal, with 4 atomic layers. The lowest 2 are held at the bulk's places. Its cell has 64 W and 8 O, and one adsorbate on one side, which is 0.88 per nm².", "search": "The learned potential PET-MAD with D3 and another learned potential proposed poses from 208 starts and 48 further moves. DFT took a few steps in 12 trials, and went on to relax 5. The search was for the whole molecule, and didn't look for its reactions, whose products may lie much lower. Starts were put in contact, so a barrier may lie between the gas and a structure here.", "known_errors": "This sort of face wasn't checked against measurements. On others r²SCAN+rVV10 mostly bound small adsorbates too strongly, with mean errors of 23% for atoms, radicals and CO on bare metals, 31% for other molecules there and 41% on bare conducting compounds. Against the RPA on its own structures, on Cu, Ru, Mo and TiN, r²SCAN+rVV10 bound molecules more strongly by 0.42 eV on average (44%, in 38 cases), and atoms and radicals by 0.45 eV (12%, in 17). rev-vdW-DF2 did so by 21% and 13%. In 70 random cases, two searches that were at least as thorough as this one differed by over 0.05 eV in five (by up to 1.2 eV, or about 50%), and in a sixth only one of them found a minimum with the molecule whole. So a lower structure is missed in a few per cent or more. In 25 cases, 1.3 to 2 times the area moved the energy by 0.02 eV on average (1%), and 0.19 at most. On ten metallic faces two more held layers moved CO's and O's energies by 0.06 eV on average (2%), and by 0.13 at most.", "adsorption_energy_eV": {"r²SCAN+rVV10": -0.81, "rev-vdW-DF2": -0.7, "vdW-DF2": -0.56}, "agreement": "The 3 functionals agree on the sign. They span 0.25 eV, or 31% of r²SCAN+rVV10's value.", "lower_product_from_another_start": {"about": "So in r²SCAN+rVV10 the whole adsorbate is at best metastable. The barrier to this wasn't calculated and may be high, and other products may lie lower.", "binding": "It is split into H2ISi (bonded to the surface's W) and I (bonded to the surface's W). Within the adsorbate 1 I–Si bond opened.", "energy_from_the_same_zero_eV": {"r²SCAN+rVV10": -2.5, "rev-vdW-DF2": -2.28, "vdW-DF2": -1.21}}, "log10_of_the_desorption_rate_per_s": {"about": "Only an estimate, which takes the binding energy for the barrier. Its prefactor of 1e16 per second is assumed, and could be off by two or three powers of ten. Each 0.1 eV of error in the energy is about another, and r²SCAN+rVV10 mostly binds too strongly, so the true rate is probably higher, and may lie outside the range. A reaction may come first.", "150 °C": {"r²SCAN+rVV10": 6, "range_over_the_functionals": [6, 9]}, "300 °C": {"r²SCAN+rVV10": 9, "range_over_the_functionals": [9, 11]}}, "in_r²SCAN+rVV10": {"geometry": {"about": "A bond here is a distance within 0.4 Å of the sum of two covalent radii, or 0.3 Å with H.", "binding": "1 of its I is bonded to 1 W of the surface.", "bonds_to_the_surface": {"adsorbate I (which had bonds to 1 Si) to surface W (which had 1 O among its neighbours)": {"ang": [3.14], "bond_index_ICOBI": [0.21]}}, "height_of_its_lowest_I_over_the_outermost_O_ang": 1.91, "its_most_changed_bonds_free_and_adsorbed_ang": {"I–Si": [[2.435, 2.481], [2.435, 2.438]], "Si–H": [[1.475, 1.472], [1.475, 1.476]]}, "largest_move_in_the_slab_but_for_H_ang": {"O": 0.1}, "shortest_distance_to_its_periodic_images_ang": 6.96}, "parts_of_the_energy_eV": {"straining_the_slab": 0.09, "straining_the_adsorbate": 0.02, "joining_the_two_in_those_shapes": -0.92}, "rVV10's_term_within_the_whole_eV": -0.57, "bader_charges_e": {"net_on_the_adsorbate's_atoms": 0.14, "at_its_closest_bonds_before_and_after": {"adsorbate I (which had bonds to 1 Si)": [-0.59, -0.48], "surface W (which had 1 O among its neighbours)": [0.39, 0.41]}}, "dipole_of_the_free_adsorbate_debye": 0.78, "work_function_clean_and_covered_eV": [5.13, 4.26], "d_band_centre_of_the_clean_site_from_the_fermi_level_eV": {"W": -0.18}, "vibrations": {"about": "Harmonic and unscaled. The slab is fixed but for atoms bonded to the adsorbate (unless 6.5 or more times as heavy as their partner), so some modes are partly the slab's. The zero-point change is with all of it fixed. The adsorbed list has only modes with over 12% of their kinetic energy on the adsorbate. Modes against the surface are rough, and those under 100 cm⁻¹ aren't listed.", "free_per_cm": [2261, 2242, 929, 792, 664, 497, 395, 326], "adsorbed_per_cm": [2286, 2244, 899, 738, 637, 472, 368, 307], "change_of_zero_point_energy_on_adsorption_eV": 0.01}, "other_relaxed_structures": [{"binding": "1 of its I is bonded to 1 W of the surface.", "closest_bonds": ["adsorbate I (which had bonds to 1 Si) to surface W (which had 1 O among its neighbours), 3.16 Å"], "energy_from_the_same_zero_eV": -0.77}, {"binding": "Its I is near enough to the surface's W for a long or partial bond.", "closest_bonds": ["adsorbate I (which had bonds to 1 Si) to surface W (which had 2 O among its neighbours), 3.71 Å"], "energy_from_the_same_zero_eV": -0.74}], "structure": {"about": "In Å, from the slab's nearest atom, with z along the outward normal.", "cell_ang": [[10.951, 0.0, 0.0], [-3.65, 10.325, 0.0], [0.0, 0.0, 29.0]], "adsorbate": ["Si -0.92 -1.65 2.95", "H -0.93 -1.89 4.40", "H 0.34 -1.10 2.44", "I -2.78 -0.17 2.40", "I -1.25 -3.88 1.91"], "nearest_atoms_of_the_slab": ["O 0.00 0.00 0.00", "O 0.98 -2.53 0.01", "W -0.56 -3.42 -1.12", "O -3.68 -5.18 0.00", "O -5.49 0.00 0.01", "W -3.18 -3.51 -1.15", "W 1.41 -0.92 -1.16", "O 1.81 -5.16 0.01", "W -4.07 -0.93 -1.14", "O -4.59 -2.58 0.00", "W -1.45 -0.81 -1.21"]}}, "as_the_other_functionals_relaxed_it": {"rev-vdW-DF2": {"lattice_longer_by_percent": 0.3, "bond_from_its_I_to_W_ang": 3.11}, "vdW-DF2": {"lattice_longer_by_percent": 2.7, "binding": "No atom of it is within bonding distance of the surface, and it has no ordinary hydrogen bond.", "distance_from_its_I_to_W_ang": 4.04}}, "orbital_levels_from_the_vacuum_eV": {"about": "An empty level within 1.2 eV of the vacuum is left out.", "r²SCAN+rVV10": {"free_adsorbate": {"highest_filled": -6.93, "lowest_empty": -2.03}}}, "runs_below": "They are those on the slab with its adsorbate, and any that ran out of memory. The references' had like inputs, and are left out with their warnings. The first steps were stopped after six on purpose, which the DFT code can call a failure.", "run_times": ["relaxations with a learned potential, and not DFT (77 atoms): 24 s on one shared H100.", "search for poses with the learned potential PET-MAD-S 1.6.0 and D3 (77 atoms): 676 s on 16 vCPUs (AMD EPYC).", "r²SCAN+rVV10 first steps from several poses in the DFT code, 4 runs (77 atoms): 690 to 2,221 s each on 8 vCPUs (AMD EPYC, Intel Xeon).", "r²SCAN+rVV10 relaxation, 4 runs (77 atoms): 314 to 704 s each on 8 vCPUs (AMD EPYC, Intel Xeon).", "r²SCAN+rVV10 forces at displaced structures, for vibrations, in the DFT code (77 atoms): 5,511 s on 8 vCPUs (AMD EPYC).", "r²SCAN+rVV10 single point, 5 runs (77 atoms): 215 to 1,099 s each on 16 vCPUs (AMD EPYC, Intel Xeon).", "run in the DFT code that needed more memory, 3 runs: 101 to 581 s each on 8 vCPUs (AMD EPYC, Intel Xeon).", "rev-vdW-DF2 relaxation, 2 runs (77 atoms): 464 to 763 s each on 8 vCPUs (AMD EPYC, Intel Xeon).", "rev-vdW-DF2 single point, 2 runs (77 atoms): 57 to 103 s each on 16 vCPUs (AMD EPYC, Intel Xeon).", "vdW-DF2 relaxation, 2 runs (77 atoms): 414 to 642 s each on 16 vCPUs (Intel Xeon).", "vdW-DF2 single point, 2 runs (77 atoms): 72 to 286 s each on 16 vCPUs (AMD EPYC, Intel Xeon)."]}